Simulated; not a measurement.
{"formula": "La3RhPd2InSn2", "space_group": "Amm2", "property": "orbital make-up of the electronic states", "method": {"name": "r²SCAN, with Löwdin's projections of the states", "program": "our DFT code", "known_error": "In our tests on 61 crystals, our DFT code and VASP agreed within 0.05 eV on a centre and 1 point on a share nine times in ten, but another choice of orbitals often changes a share by 10 to 60% of itself, and typically moves a centre by 0.1 eV, or by 0.3 for an early metal's d and 0.7 for a metal's p."}, "notes": ["Our DFT code projects the states on free atoms' orbitals, made orthogonal by Löwdin's method, and our own script averages over energy, so counts and shares are approximate.", "A shell's centre is the mean energy of the middle 80% of its filled states, over all its element's atoms, and its marks are the means around their 10% and 90% points. Its count includes its share of the bonds, so a formally empty shell has one too.", "Energies are from the Fermi level, and states are counted down to −12 eV, or −17 for La 5d, In 5s, In 5p, Sn 5s and Sn 5p. A shell may have gaps between its marks, so its centre is a mean and needn't be a level. Weight in a distant band can pull a mark far out, and the centre too.", "Densities of states are of both spins, and are converged to about 5%, except beside narrow peaks and in dips. Those at the Fermi level are averaged over about 0.1 eV, so beside a steep edge they take in its tail.", "The rest of the states lies in shells that aren't named, such as most elements' outer s, or in no orbital, as between the atoms. Most metals' empty p shells aren't projected on, so their neighbours' counts and shares take in part of that weight.", "The d shell of La is wide enough to take in part of the neighbours' states, so its weight in the filled states and at the Fermi level can be too high.", "The f shell of La is empty in the free atom, so its count is mixed in from other states, and its weight in the filled states and at the Fermi level depends much on the projection.", "These states are calculated without spin–orbit coupling, which would split In 5p and Sn 5p."], "structure": {"cell": {"a": 4.259, "b": 13.221, "c": 7.601}, "sites": [["La", "2a", 0, 0, 0], ["La", "4d", 0, 0.2059, 0.3824], ["Rh", "2a", 0, 0, 0.6043], ["Pd", "4e", 0.5, 0.167, 0.0874], ["In", "2b", 0.5, 0, 0.3485], ["Sn", "4e", 0.5, 0.1221, 0.7072]], "relaxed_in": "r²SCAN", "starting_structure": "a calculated one from the Open Quantum Materials Database"}, "values": {"filled_shells": {"La 5d": {"electrons_per_atom": 2.1, "centre_eV": -2.23, "lower_mark_eV": -5.5, "upper_mark_eV": -0.2}, "La 4f": {"electrons_per_atom": 0.2, "centre_eV": -1.67, "lower_mark_eV": -3.7, "upper_mark_eV": -0.2}, "Rh 4d": {"electrons_per_atom": 8.4, "centre_eV": -2.22, "lower_mark_eV": -3.6, "upper_mark_eV": -1.0}, "Pd 4d": {"electrons_per_atom": 9.2, "centre_eV": -3.27, "lower_mark_eV": -3.9, "upper_mark_eV": -2.4}, "In 5s": {"electrons_per_atom": 1.2, "centre_eV": -5.4, "lower_mark_eV": -7.2, "upper_mark_eV": -1.8}, "In 5p": {"electrons_per_atom": 2.0, "centre_eV": -2.06, "lower_mark_eV": -5.5, "upper_mark_eV": -0.2}, "Sn 5s": {"electrons_per_atom": 1.3, "centre_eV": -7.46, "lower_mark_eV": -8.8, "upper_mark_eV": -3.4}, "Sn 5p": {"electrons_per_atom": 2.7, "centre_eV": -2.44, "lower_mark_eV": -4.8, "upper_mark_eV": -0.4}}, "states_at_the_fermi_level_per_eV_per_atom": 0.65, "mean_states_per_eV_per_atom_in_ranges_from_the_fermi_level": {"−1.5 to 0 eV": 0.62, "−0.3 to 0 eV": 0.74, "0 to 0.3 eV": 0.47, "0 to 1.5 eV": 0.54}, "shares_at_the_fermi_level_percent": {"La 5d": 38, "Sn 5p": 19, "In 5p": 13, "Rh 4d": 10, "La 4f": 5, "Pd 4d": 5, "Sn 5s": 1, "the rest": 8}, "states_at_the_fermi_level_per_eV_per_atom_of_its_element": {"La 5d": 0.75, "La 4f": 0.1, "Rh 4d": 0.57, "Pd 4d": 0.14, "In 5s": 0.023, "In 5p": 0.78, "Sn 5s": 0.024, "Sn 5p": 0.57}}, "ground_state": {"method": "r²SCAN", "program": "our DFT code", "energy_above_hull_meV_per_atom": 7, "magnetic_order": "none"}, "notes_on_the_results": {"notes": ["Within 1.5 eV of the Fermi level the density of states, per eV and atom and averaged over about 0.1 eV, is highest (0.89) at the upper end of that range. Within 1.5 eV of the Fermi level it is lowest (0.37) at +0.40 eV."]}, "run_times": {"this_property": ["Our DFT code, r²SCAN single point with density of states (9 atoms, 288 k-points, 1,600-point k-mesh for the density of states): 57 s on 16 vCPUs (AMD EPYC)."]}}